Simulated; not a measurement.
{"property": "core-level binding energies and their shifts (XPS)", "surface": "hydroxylated wurtzite ZnO(10-10), with 3.0 terminal OH, 3.0 bridging OH and 3.0 H₂O per nm²", "species": "What this step leaves on the surface.", "step": "First ligand exchange, on hydroxylated wurtzite ZnO(10-10), with 3.0 terminal OH, 3.0 bridging OH and 3.0 H₂O per nm²: SiH(NMe₂)₃ binds at O–H and loses NMe₂ as HNMe₂", "equation": "O–H* + SiH(NMe₂)₃ → O–SiH(NMe₂)₂* + HNMe₂", "notation": "A star marks what is bound to the surface. NMe₂ is dimethylamido.", "molecules": ["SiH(NMe₂)₃, tris(dimethylamino)silane (3DMAS)", "HNMe₂, dimethylamine"], "structure_from": "r²SCAN+rVV10 in our DFT code relaxed it, after a search with a learned potential. In that functional the step's energy is -1.16 eV, where a negative one is downhill. That doesn't show that the step occurs, and the product may have lower forms.", "series": ["Core levels after a step on several surfaces: SiH(NMe₂)₃ binds at X–H and loses NMe₂ as HNMe₂, changing the surface", "Core levels after a step on hydroxylated wurtzite ZnO(10-10), with 3.0 terminal OH, 3.0 bridging OH and 3.0 H₂O per nm²: a precursor of Si binds at O–H and loses NMe₂ as HNMe₂, changing the rest of the precursor"], "slab": "The slab was cut from the bulk crystal, with 4 bilayers, of which the lowest 2 are held. Water was partly split on it, at places that were sought with the learned potential PET-MAD and ranked in r²SCAN+rVV10. Its back has the same ending, which is held too. Here its cell has 80 O, 64 Zn, 44 H, Si, 4 C and 2 N in all, on 1.34 nm², which makes 0.75 of the added species per nm².", "definition": "A binding energy is the energy that takes one electron out of that atom's core shell, with the other electrons relaxed and the nuclei held, as in the main line of an X-ray photoelectron spectrum (XPS). It counts from the clean face's vacuum level, with the substrate's own lines held where they are on the clean face, as spectra are aligned in practice. A measured spectrum counts from the sample's Fermi level, and so lies several eV lower, so it's the distances between the lines here, the substrate's included, that compare with one. A shift is this line less the other, so that a positive one is a higher binding energy. Its initial-state part is the change in the depth of the shell's Kohn–Sham level without a hole, and its final-state part is the rest, which is negative where the hole is better screened. Satellites, multiplets and vibrations are left out.", "method": "Plane-wave PAW DFT in VASP 6.6.1, in r²SCAN, HSE06 and PBEsol, all on that one structure, with a cutoff of 450 eV, real-space projectors, Gaussian smearing of 0.05 eV, the Γ point, and the Coulomb kernel cut off across the vacuum. The PAW files are O, Zn, H, Si_GW, C and N_GW. Each energy is the difference of two self-consistent total energies, with and without the hole (ΔSCF). The hole is spherical and has no spin, and the rest of the core is frozen. The runs have no spin. The electron leaves the slab. Our own classical correction turns the thin slab, with a hole in every cell, into a thick solid with one hole. It treats the hole as a charge in a layered dielectric (after Komsa and Pasquarello, Phys. Rev. Lett. 110, 095505, 2013), whose permittivity is the slab's own answer to a field in r²SCAN. With a hole the bands' fillings are held, with few or no empty bands, so VASP's warnings of too few bands and of their order are expected. The energy is minimised until a step gains under 3 meV, or for at most 16 steps (twice, if those still gain over 30), in PBEsol from the ground state's orbitals, and then in each other functional from the last one's. That aims at the state which grows out of the ground state, though where the hole pulls an empty level down, electrons can drift into it. Charges are Bader's, from critic2, and count the hole's own. They're only a rough guide to a shift, since a hole makes its atom's basin swell, and the border between two atoms of one element moves easily. So a species' gain of Bader electrons overstates what the hole draws from the slab, most of all where its atom is bonded to the surface. A bond here is a distance within about 0.4 Å of the sum of two covalent radii. For H that is 0.3 Å, so a line's fragment may be named without an H that bridges to the surface.", "scale": "The calculation gives only differences, so each functional is made to match one measured line of each element, which no shift depends on: Si 2p3/2 at 107.1 eV in SiH4 gas (our estimate from the 107.3 eV that Ozaki et al., 2016 give for Si 2p, which we take for the doublet's centre); N 1s at 405.52 eV in NH3 gas (as given by Jana and Herbert, 2023); C 1s at 290.84 eV in CH4 gas (as given by Wang and Chong, 2025); O 1s at 539.9 eV in H2O gas (as given by Ozaki et al., 2016); Zn 2p3/2 at 1021.8 eV from the Fermi level in zinc (as given by the X-Ray Data Booklet), with HSE06 made to match r²SCAN on ZnMe2 gas instead. ", "known_errors": "Our lab check was on OH, water and small molecules on oxides, half of them on TiO₂. r²SCAN missed 14 measured shifts between two lines of one element in one sample by 0.30 eV on average, or 11% of their mean size (HSE06 by 0.31 eV and PBEsol by 0.29 eV), and by 1.1 at most, and had the right sign in 14 of the 14 of 0.2 eV or more. It missed 4 distances between lines of unlike elements by 0.34 eV on average, or 0.16% (HSE06 by 0.26 eV and PBEsol by 0.53 eV), and by 0.5 at most. That met our own marks. It had no case like this one, with such a species on this sort of substrate, so these values' errors may be larger. The scale of Zn is set in a metallic crystal, and carries over to other materials less well. On such scales r²SCAN's binding energies of gases were off from measurements by -0.1 to +0.1 eV for Sn, -1.2 to -0.3 eV for Ti, -1.1 to -0.3 eV for Cr, +0.3 to +0.4 eV for Fe and +0.2 to +0.9 eV for Co (at most 0.3%), and no other element was tested. A distance between such a line and another element's has that error too, and shifts between like compounds should be surer. On the molecules by which we chose the PAW files, r²SCAN's shifts differed on average from those of all-electron PySCF, whose whole core relaxes, by 0.18 eV for Si (7%; 6 molecules; 0.11 eV in the final-state part alone), 0.04 eV for N (1%; 8 molecules; 0.02 eV in the final-state part alone), 0.05 eV for C (1%; 10 molecules; 0.03 eV in the final-state part alone), 0.03 eV for O (2%; 8 molecules; 0.05 eV in the final-state part alone) and 0.14 eV for Zn (6%; 3 molecules; 0.29 eV in the final-state part alone). In tests on a few insulators and semiconductors, a line moved by 0.03 eV on average and 0.16 at most with the holes twice as far apart, at the same coverage (21 holes, in PBEsol); by 0.03 eV on average and 0.10 at most with a thicker slab (9 holes, in PBEsol); by 0.01 eV on average and 0.08 at most with a finer k-mesh (15 holes, in PBEsol); by 0.03 eV on average and 0.13 at most with a cutoff of 600 eV and exact projectors (9 holes, in r²SCAN). Between our thin slabs of one compound, the distance of the substrate's own lines from each other varies by up to about 0.4 eV (0.7 in SrTiO₃). No shift of a surface species from a free molecule was checked against measurements, and such a one also has the error of the face's vacuum level. The lines are for this coverage, and include the field of the species in the other cells. In three PBEsol tests outside metals, a quarter of the coverage moved a line by 0.14 to 0.37 eV, or 14 to 27% of the species' change to the vacuum level. A line also depends on its structure: bonds 0.02 Å shorter moved one molecule's Hf 4f by 0.22 eV.", "substrate": {"about": "Its own lines are of a hole on one atom near the clean slab's middle, which is only 6 Å under its outermost atoms, moved by their initial-state shifts to the mean of that element's atoms there.", "binding_energy_eV": {"Zn 2p3/2": {"r²SCAN": 1025.69, "HSE06": 1025.85, "PBEsol": 1025.55}, "O 1s": {"r²SCAN": 534.95, "HSE06": 534.95, "PBEsol": 535.05}}, "electronic_permittivity_in_the_slab's_middle_in_r²SCAN": 4.3, "change_of_the_vacuum_level_from_the_clean_face's_in_r²SCAN_eV": -0.23}, "lines": [{"line": "Si 2p3/2", "atom": "Si1", "which_is": "Si in C4H13N2Si, bonded to H and 2 N, and to O of the surface", "atoms_like_it_with_itself": 1, "bond_lengths_ang": {"H": [1.49], "N": [1.71, 1.76], "surface O": [1.61]}, "height_over_the_clean_face's_outermost_heavy_atom_ang": 1.5, "binding_energy_eV": {"r²SCAN": 105.73, "HSE06": 105.82, "PBEsol": 105.56}, "shifts": [{"from": "free SiH(NMe2)3's Si bonded to H and 3 N", "eV": {"r²SCAN": -0.43, "HSE06": -0.39, "PBEsol": -0.52}, "initial-state_part_in_r²SCAN_eV": 0.39, "final-state_part_in_r²SCAN_eV": -0.82}], "in_r²SCAN": {"bader_charge_without_and_with_the_hole_e": [3.0, 2.83], "species'_gain_of_bader_electrons_with_the_hole": 0.26, "correction_for_the_hole's_images_already_included_eV": 3.08}}, {"line": "N 1s", "atom": "N2", "which_is": "N in C4H13N2Si, bonded to 2 C and Si", "atoms_like_it_with_itself": 1, "bond_lengths_ang": {"C": [1.45, 1.45], "Si": [1.71]}, "height_over_the_clean_face's_outermost_heavy_atom_ang": 2.0, "binding_energy_eV": {"r²SCAN": 403.25, "HSE06": 403.34, "PBEsol": 403.32}, "shifts": [{"from": "free SiH(NMe2)3's N bonded to 2 C and Si", "eV": {"r²SCAN": -0.5, "HSE06": -0.45, "PBEsol": -0.6}, "initial-state_part_in_r²SCAN_eV": 0.34, "final-state_part_in_r²SCAN_eV": -0.84}], "in_r²SCAN": {"bader_charge_without_and_with_the_hole_e": [-1.59, -1.34], "species'_gain_of_bader_electrons_with_the_hole": 0.11, "correction_for_the_hole's_images_already_included_eV": 3.12}}, {"line": "N 1s", "atom": "N3", "which_is": "N in C4H13N2Si, bonded to 2 C and Si", "atoms_like_it_with_itself": 1, "bond_lengths_ang": {"C": [1.46, 1.47], "Si": [1.76]}, "hydrogen_bonds": ["accepted from O, 1.74 Å from the H"], "height_over_the_clean_face's_outermost_heavy_atom_ang": 2.0, "binding_energy_eV": {"r²SCAN": 403.6, "HSE06": 403.7, "PBEsol": 403.68}, "shifts": [{"from": "free SiH(NMe2)3's N bonded to 2 C and Si", "eV": {"r²SCAN": -0.15, "HSE06": -0.09, "PBEsol": -0.23}, "initial-state_part_in_r²SCAN_eV": 0.81, "final-state_part_in_r²SCAN_eV": -0.96}], "in_r²SCAN": {"bader_charge_without_and_with_the_hole_e": [-1.49, -1.31], "species'_gain_of_bader_electrons_with_the_hole": 0.15, "correction_for_the_hole's_images_already_included_eV": 3.15}}, {"line": "C 1s", "atom": "C4", "which_is": "C in C4H13N2Si, bonded to 3 H and N", "atoms_like_it_with_itself": 4, "bond_lengths_ang": {"H": [1.09, 1.1, 1.1], "N": [1.45]}, "height_over_the_clean_face's_outermost_heavy_atom_ang": 1.8, "binding_energy_eV": {"r²SCAN": 290.43, "HSE06": 290.51, "PBEsol": 290.3}, "shifts": [{"from": "free SiH(NMe2)3's C bonded to 3 H and N", "eV": {"r²SCAN": -0.7, "HSE06": -0.63, "PBEsol": -0.82}, "initial-state_part_in_r²SCAN_eV": 0.29, "final-state_part_in_r²SCAN_eV": -0.99}], "in_r²SCAN": {"bader_charge_without_and_with_the_hole_e": [0.47, -0.73], "species'_gain_of_bader_electrons_with_the_hole": 0.08, "range_of_the_like_atoms'_initial-state_shifts_from_this_one_eV": [-0.02, 0.19], "correction_for_the_hole's_images_already_included_eV": 3.1}}, {"line": "O 1s", "atom": "O5", "which_is": "surface O bonded to Zn, and to Si of the species", "atoms_like_it_with_itself": 1, "bond_lengths_ang": {"Zn": [1.91], "species Si": [1.61]}, "hydrogen_bonds": ["accepted from O, 1.62 Å from the H"], "height_over_the_clean_face's_outermost_heavy_atom_ang": -0.1, "binding_energy_eV": {"r²SCAN": 535.16, "HSE06": 535.14, "PBEsol": 535.19}, "shifts": [{"from": "the substrate's own line", "eV": {"r²SCAN": 0.21, "HSE06": 0.19, "PBEsol": 0.14}, "initial-state_part_in_r²SCAN_eV": -0.66, "final-state_part_in_r²SCAN_eV": 0.87}], "in_r²SCAN": {"bader_charge_without_and_with_the_hole_e": [-1.5, -0.88], "correction_for_the_hole's_images_already_included_eV": 2.9}}], "agreement_of_the_functionals": {"shifts_whose_sign_they_agree_on": 4, "shifts_whose_sign_they_disagree_on": 0, "other_shifts_within_0.1_eV_of_zero_in_one_or_more": 1, "their_mean_span": "0.13 eV, or 34% of the shifts' mean size"}, "clean_face's_top_atoms'_binding_energies_in_r²SCAN_eV": ["O bonded to H and Zn, 0.0 Å deep: 536.17", "O bonded to 2 H and Zn, 0.0 Å deep: 537.30", "O bonded to H and 3 Zn, 1.6 Å deep: 536.60", "O bonded to 3 Zn, 1.6 Å deep: 534.72", "O bonded to 4 Zn, 2.6 Å deep: 534.95"], "structure": {"about": "In Å, with z along the outward normal. The atoms with lines are numbered, and the rest of the species and the slab's nearest atoms follow.", "cell_ang": [[12.903, 0.0, 0.0], [0.0, 10.392, 0.0], [0.0, 0.0, 28.0]], "atoms": ["Si1 0.00 0.00 0.00", "N2 0.13 1.64 0.47", "N3 1.52 -0.77 0.47", "C4 1.33 2.43 0.29", "O5 -0.18 -0.27 -1.58", "H -1.14 -0.58 0.76", "C 1.63 -2.19 0.11", "C 2.00 -0.55 1.83", "H 1.33 -2.35 -0.92", "H 1.00 -2.82 0.76", "H 2.66 -2.52 0.21", "H 1.45 -1.16 2.56", "H 1.88 0.50 2.11", "H 3.06 -0.81 1.90", "C -1.07 2.43 0.66", "H -1.94 1.78 0.80", "H -1.29 3.08 -0.21", "H -0.98 3.08 1.54", "H 1.52 3.05 1.18", "H 2.20 1.79 0.14", "H 1.25 3.11 -0.56", "H -0.16 -1.68 -2.39", "H 2.62 -0.22 -0.77", "Zn -0.14 0.93 -3.06", "H -0.08 3.50 -2.31", "H 1.86 -5.24 -1.33", "H -0.38 -5.09 -0.77", "O 0.20 -5.27 -1.51", "H 3.00 -6.17 -1.91", "H 3.24 -1.05 -1.99", "O -0.13 -2.26 -3.21", "O 3.30 -0.15 -1.52", "O 2.85 -5.26 -1.51", "O 3.11 -2.20 -3.11", "O -0.12 2.94 -3.13", "H -3.45 -6.22 -1.93", "O -1.75 0.41 -4.07", "O 1.49 0.42 -4.06", "O 3.10 -7.40 -3.07", "Zn -0.12 -4.24 -3.11", "Zn 1.56 -1.55 -4.07", "Zn -1.83 -1.56 -4.07", "O -3.59 -5.31 -1.52", "Zn 3.09 -4.11 -3.16", "H -3.46 -0.99 -1.87"]}, "run_times": ["the ground state of a slab in VASP, in PBEsol and then r²SCAN and then HSE06, with its answer to a field (195 atoms): 6,496 s on 16 vCPUs (AMD EPYC).", "a core hole of a slab in VASP, in PBEsol and then r²SCAN and then HSE06, 5 runs (195 atoms): 3,182 to 3,951 s each on 16 vCPUs (AMD EPYC, Intel Xeon)."]}